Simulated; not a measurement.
{"formula": "ZrCo3B2", "space_group": "R-3m", "property": "surface energy and work function", "of": {"face": "(0 1 -1 2)", "terminations": ["half a plane of Co, with ZrCoB2 at 0.42 Å beneath it as cut", "half a plane of Co, with Zr at 0.88 Å beneath it as cut"]}, "method": {"name": "r²SCAN on a slab", "program": "dft", "known_error": "In our r²SCAN tests, work functions were 0.2 eV too low on average and up to 0.7 (37 faces of 16 crystals), and five elements' mean surface energies within 21% of measurement; compounds' are untested."}, "notes": ["The slab has no spin, so any moment that Co would take up at the face is left out.", "The surface stress is rough: in our test on one face of a metal, it went from 0.8 to 1.9 N/m with the mesh and the thickness.", "The cut leaves half of one plane on each side, and a face that ends in a whole plane can have very different values.", "The cut breaks 25.3 Co–B (2.02 to 2.19 Å), 25.3 Zr–Co (2.72 to 2.98 Å), 16.9 Co–Co (2.43 to 2.75 Å), 4.2 Zr–B (2.63 Å) and 4.2 Zr–Zr (2.97 to 3.06 Å) bonds per nm², for the two new faces together.", "The slab's two sides differ, so its energy and stress are their means, and any pair of numbers is in the order of the terminations.", "The slab is bare and stoichiometric. A learned potential (PET-OMat) chose its cut and starting positions, from which r²SCAN relaxed it, with its middle held. A reconstruction may have been missed, and no other thickness was tried.", "The remaining notes are on the crystal's structure and ground state.", "A measured crystal that otherwise matches it is reported with a distortion to a lower symmetry, which the calculated one lacks.", "r²SCAN puts the magnetic metals Cr, Fe and Co too low in energy beside many of their compounds, so one that has been made can seem unstable, most of all where that element is among its competing phases."], "structure": {"cell": {"a": 8.343, "c": 8.998}, "sites": [["Zr", "3a", 0, 0, 0], ["Zr", "6c", 0, 0, 0.3298], ["Co", "9d", 0.5, 0, 0.5], ["Co", "18h", 0.1659, 0.8341, 0.5274], ["B", "18f", 0.3746, 0, 0]], "relaxed_in": "r²SCAN", "starting_structure": "a measured one from the Crystallography Open Database", "slab": {"atoms": 108, "thickness_A": 11.5, "surface_cell": {"a": 8.34, "b": 11.35, "gamma": 90.0}}}, "values": {"mean_surface_energy_J_per_m2": 3.14, "work_function_eV": [4.34, 4.13], "mean_tensile_surface_stress_averaged_over_directions_N_per_m": 3.1, "outer_atoms_move_out_from_slab_middle_A": [{"Co": -0.24}, {"Co": -0.16}]}, "ground_state": {"method": "r²SCAN", "program": "dft", "energy_above_hull_meV_per_atom": 47, "magnetic_order": "none"}, "notes_on_the_results": {"notes": ["Another cut of this face gives 3.1 J/m², as the mean of its two sides.", "The remaining notes are on the crystal's structure and ground state.", "The crystal's relaxation began in space group R-3 with 18 atoms in the primitive cell, and ended within 0.03 Å of the higher symmetry of space group R-3m."]}, "run_times": {"this_property": ["The learned potential PET-OMat, first guess at the structure, which DFT may not use (18 atoms): 9 s on 4 vCPUs (Intel Xeon).", "The learned potential PET-OMat, screening and relaxations of candidate slabs, 3 runs (at most 112 atoms): from 85 s (1 face) to 3.1 min (12 faces) on 16 vCPUs (AMD EPYC), summing to 7.1 min.", "r²SCAN relaxation in a fixed cell, 5 runs (cell with vacuum): from 53 s (36 atoms, 49 k-points, 5 steps) to 6.2 min (108 atoms, 20 k-points, 7 steps) on 16 vCPUs (Intel Xeon), summing to 16 min.", "r²SCAN single point, 10 runs: from 37 s (18 atoms, 1,280 k-points) to 2.9 min (36 atoms, 595 k-points) on 16 vCPUs, summing to 19 min.", "Together these used 11 vCPU-hours.", "These runs were for 5 cuts of its faces together."]}}